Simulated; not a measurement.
{"formula": "LuSeBr", "space_group": "Pmmn", "property": "band gap", "method": {"name": "HSE06, without phonons or spin–orbit coupling, but for the values that name the coupling", "program": "dft", "known_error": "In our tests on 150 semiconductors to which it gave 1 to 4 eV, HSE06 missed the measured gap by 0.3 eV on average, and was up to about 1 eV too narrow in ionic ones."}, "notes": ["In our tests on 16 gaps under 4 eV, HSE06 with the coupling was 0.2 eV narrower than measured on average, and it can be 1 eV narrower in an ionic crystal."], "values": {"band_gap_eV": 3.12, "gap_type": "direct", "valence_top_at": "Γ", "conduction_bottom_at": "Γ", "least_direct_gap_eV": 3.12, "band_gap_with_spin_orbit_eV": 3.02}, "structure": {"origin_choice": 2, "cell": {"a": 3.986, "b": 5.524, "c": 7.901}, "sites": [["Lu", "2a", 0.25, 0.25, 0.1399], ["Se", "2b", 0.25, 0.75, 0.109], ["Br", "2b", 0.25, 0.75, 0.6207]], "relaxed_in": "r²SCAN+rVV10", "starting_structure": "a calculated one from the Alexandria database"}, "ground_state": {"method": "r²SCAN+rVV10", "program": "dft", "energy_above_hull_meV_per_atom": 0, "band_gap_eV": 2.57, "magnetic_order": "none"}, "notes_on_the_results": {"notes": ["The gap with spin–orbit coupling is HSE06's, less the 0.10 eV that the coupling takes from the gap in r²SCAN on this structure."]}, "run_times": {"this_property": ["HSE06 single point (6 atoms, 64 k-points): 10 s on 16 vCPUs (AMD EPYC).", "r²SCAN single point, 2 runs (6 atoms): 6 s (48 k-points) and 11 s (210 k-points) on 4 vCPUs (Intel Xeon).", "r²SCAN single point with band energies, 3 runs (6 atoms, 48 k-points): from 5 s (bands at 7 k-points) to 19 s (bands at 87 k-points) on 4 vCPUs (Intel Xeon), summing to 30 s.", "r²SCAN+SOC single point with band energies (6 atoms, 48 k-points, with a search for the band edges over many further k-points): 8 s on 16 vCPUs (AMD EPYC).", "Together these used 7.9 vCPU-minutes.", "Of these, the runs added for a study of the band edges with spin–orbit coupling (methods run: r²SCAN, r²SCAN+SOC) used 5.3 vCPU-minutes.", "A calculation may also rest on runs that weren't added for it."]}}